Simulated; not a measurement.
{"material": "amorphous SiO₂/largely crystalline HfO₂ with an oxide layer of 75% Y and 25% Rb", "family": "dipole layers between amorphous silica and largely crystalline hafnia", "design": {"dopant": "Y", "codopant": "Rb", "share": 25}, "added_cations_1e14_per_cm2": {"Rb": 1.81, "Y": 5.44}, "method": "Learned potentials made this structure. NEP89 quenched the two films, and PET-MAD relaxed them, and then, with every mass set to 25 u, melted the middle of the stack at 5000 K, held it at 3200 K for 4.5 ps, cooled it to 1400 K in 9 ps and then to 100 K, and relaxed it. r²SCAN at 500 eV (PAW, Γ point, dipole correction) then relaxed it for up to 12 steps, towards 0.12 eV/Å. Atoms tagged 0 stayed where the potentials put them, and those tagged 2 moved as one body. The undoped stacks' and crystalline oxides' values were calculated beforehand in the DFT code, with the same PAW files. A threshold shift is the vacuum step of a blank, which is the same stack with a layer of HfO₂, less this stack's.", "check_against_measurements": "This method missed its check: for six elements, differences between mean shifts were 0.32 V off, where 0.25 was allowed and predicting no change gives 0.44. That supports a large change's direction, and not its size. The other quantities are unchecked. No measured shift was compared for Rb. Measured with Y alone, in other stacks: −0.14 V for 0.1 nm of its oxide, and −0.22 V for 0.7 nm (Zheng et al., IEEE Transactions on Electron Devices, 2022).", "limits": "There is no silicon channel, gate metal or fixed charge, and the layer was put at the interface by hand. The potentials have no explicit long-range electrostatics. PET-MAD's energies favour large dipoles more than r²SCAN's do, so it probably exaggerates differences between layers. The slab's free faces can set its gap. The melt's height is fixed by an assumed volume for each oxide, which the added thickness mostly repeats.", "note": "This is one small glass. Its step scatters from glass to glass by 0.6 to 1.2 V, depending on the layer, so only the mean of many is a prediction. A state's shares are as the DFT code divides it among the atoms, and another division would give other shares.", "zero_of_the_shifts": "The blank only adds HfO₂ to HfO₂, which should shift nothing, yet its vacuum step lies 0.26 ± 0.05 V from that of the stack with no layer, for an unknown cause. So the zero of these shifts is unsure by about that much, and those from the blank were mostly more negative than the measured ones.", "threshold_shift_of_all_cells_V": {"mean": -1.014, "standard_error": 0.09, "cells": 125, "mean_from_the_stack_with_no_layer": -0.749}, "r2SCAN": {"vacuum_step_hafnia_less_silica_eV": -0.889, "slab_gap_eV": 4.513, "highest_filled_state_shares": {"O": 0.95, "Si": 0.0, "Hf": 0.05, "Y": 0.0, "Rb": 0.0}, "lowest_empty_state_shares": {"O": 0.39, "Si": 0.0, "Hf": 0.6, "Y": 0.0, "Rb": 0.0}, "threshold_shift_V": -0.969, "largest_force_left_eV_per_angstrom": 0.086, "dopants": {"Rb": {"effective_coordination_number": 6.31, "oxygen_bond_angstrom": 3.037, "share_of_its_oxygens_on_Si": 0.64, "share_of_its_oxygens_on_Hf": 0.36}, "Y": {"effective_coordination_number": 5.59, "oxygen_bond_angstrom": 2.261, "share_of_its_oxygens_on_Si": 0.27, "share_of_its_oxygens_on_Hf": 0.77}}, "Si_O_Si_bridges": 44, "oxygens_on_one_Si": 8, "O_O_bonds": 0}, "structure_from_the_learned_potentials": {"cell_angstrom": [10.5, 10.5, 30.0], "elements": "O O Si O Si O O O O O Si Si O O O O O O O Si O O Si O O O O O Si O O O O Si O Si O Si O O Si O O O Si O O O Si O Si Si Si Si Si O O O O O O O O O Si Si Si Si O Si O Si Hf O O O Hf Hf O O O O O O Hf Hf O O O O O O O O O O O O O O O Hf Hf O O Hf Hf O O Hf Hf O O O Hf O O Hf Hf Hf O Hf O O O O O Hf O O Hf Hf O Hf O O O O Hf Hf O O Hf Hf O Y O O Y O Y Y O Rb Y O Rb O O Y O O", "tags": "000100110111100000111011001101010000010101100100101111111100111110000000112212212121222121111221222222112111122221221122112121122211211112121112111111111111111111", "positions_angstrom": [[3.497, 2.172, 6.587], [4.709, 10.22, 8.914], [0.591, 2.062, 8.949], [7.536, 2.673, 9.83], [2.102, 1.363, 6.597], [1.678, 7.81, 5.489], [0.797, 1.893, 10.54], [3.099, 4.054, 12.398], [9.574, 1.588, 8.605], [8.59, 0.471, 10.849], [6.664, 4.044, 10.117], [0.08, 5.455, 12.088], [5.306, 3.639, 10.918], [1.025, 2.388, 5.932], [9.637, 4.157, 6.68], [4.038, 8.484, 6.141], [7.383, 0.137, 8.556], [5.687, 0.768, 6.747], [5.411, 7.59, 10.747], [3.04, 5.681, 12.279], [10.208, 6.042, 10.6], [10.448, 8.305, 9.222], [4.629, 1.04, 9.901], [7.158, 5.288, 11.059], [1.365, 6.654, 7.87], [8.922, 6.267, 8.3], [8.079, 7.628, 10.423], [2.479, 8.049, 10.124], [2.509, 8.99, 6.247], [8.656, 10.002, 13.354], [2.26, 10.498, 5.722], [3.47, 1.77, 10.8], [4.19, 7.248, 8.518], [8.236, 1.189, 9.424], [9.948, 6.637, 5.954], [6.011, 10.142, 7.888], [7.526, 5.428, 6.26], [3.956, 7.247, 10.079], [5.747, 3.474, 6.662], [5.194, 10.365, 13.544], [4.978, 2.168, 7.201], [9.512, 5.84, 13.178], [0.433, 3.892, 12.058], [4.911, 2.234, 8.844], [9.001, 5.64, 6.809], [6.819, 7.214, 12.838], [5.216, 6.1, 6.622], [1.629, 1.094, 8.146], [0.732, 2.309, 12.133], [0.963, 3.523, 8.309], [8.403, 9.471, 14.872], [9.391, 7.057, 9.635], [5.78, 1.024, 12.65], [4.086, 2.987, 11.742], [6.86, 6.9, 11.269], [3.532, 5.848, 10.737], [1.509, 6.176, 12.47], [1.892, 1.71, 13.073], [6.573, 4.87, 8.715], [2.074, 9.091, 7.8], [7.257, 1.592, 12.912], [5.73, 0.695, 11.047], [9.877, 1.694, 12.782], [4.74, 2.242, 13.049], [8.6, 0.834, 12.431], [6.244, 4.941, 7.108], [4.938, 7.596, 7.15], [1.471, 7.997, 8.795], [6.199, 8.6, 7.422], [1.042, 6.544, 6.271], [1.518, 5.007, 5.987], [0.704, 3.779, 6.706], [6.594, 3.825, 16.902], [7.985, 2.728, 20.172], [6.348, 6.486, 22.696], [9.848, 3.963, 22.506], [8.356, 1.35, 18.772], [8.098, 5.37, 22.988], [8.093, 9.249, 24.442], [9.555, 8.302, 15.039], [6.348, 3.961, 22.504], [1.043, 10.219, 20.817], [2.847, 6.485, 22.697], [2.481, 1.689, 16.638], [4.597, 5.371, 22.988], [1.096, 0.123, 22.974], [8.101, 6.81, 24.508], [8.173, 0.123, 20.786], [9.847, 1.242, 22.688], [7.993, 8.119, 20.622], [8.085, 5.174, 20.863], [1.093, 7.362, 17.042], [4.707, 5.08, 20.893], [4.595, 9.25, 24.446], [4.597, 6.81, 24.511], [2.322, 7.559, 19.819], [6.344, 9.214, 22.492], [4.596, 3.996, 24.457], [9.848, 6.488, 22.686], [4.595, 1.555, 24.502], [9.848, 9.216, 22.49], [6.348, 7.96, 24.078], [1.197, 1.039, 18.119], [10.066, 7.84, 19.068], [2.847, 9.211, 22.492], [6.295, 9.024, 17.062], [9.683, 9.251, 20.422], [7.928, 2.476, 17.252], [8.052, 7.814, 17.218], [1.096, 5.371, 22.987], [9.848, 7.958, 24.073], [1.098, 3.997, 24.459], [1.097, 1.554, 24.504], [6.586, 4.942, 18.557], [2.847, 7.96, 24.079], [2.846, 1.237, 22.686], [6.723, 0.078, 18.596], [6.447, 9.429, 20.294], [9.847, 2.704, 24.086], [6.347, 2.703, 24.084], [7.087, 4.995, 15.49], [9.972, 8.742, 17.101], [8.096, 3.996, 24.46], [5.938, 8.124, 18.887], [2.845, 3.961, 22.503], [2.446, 4.991, 18.352], [5.135, 2.698, 19.372], [4.595, 0.121, 22.972], [1.092, 6.809, 24.508], [6.347, 1.238, 22.69], [1.096, 6.283, 18.824], [4.195, 1.552, 17.889], [8.097, 1.554, 24.506], [2.787, 9.332, 20.364], [9.8, 10.337, 18.631], [9.764, 5.226, 18.74], [2.762, 10.132, 18.528], [1.096, 9.249, 24.444], [9.725, 3.957, 20.253], [8.097, 0.124, 22.973], [2.965, 9.336, 14.601], [1.004, 4.988, 20.746], [6.308, 3.984, 20.343], [2.847, 2.703, 24.082], [4.753, 10.462, 16.73], [8.093, 6.565, 14.534], [4.9, 2.868, 16.545], [0.906, 10.083, 16.659], [4.935, 8.219, 14.05], [4.605, 10.166, 20.817], [2.836, 8.804, 16.693], [2.993, 3.937, 20.136], [6.959, 8.701, 14.97], [0.846, 8.95, 12.7], [7.95, 6.638, 19.045], [4.826, 7.848, 16.241], [2.994, 4.832, 15.721], [2.607, 2.021, 19.197], [10.31, 2.345, 19.035], [3.288, 0.943, 14.599], [3.911, 6.428, 13.363], [8.469, 10.284, 16.25]]}, "structure_after_r2SCAN": {"cell_angstrom": [10.5, 10.5, 30.0], "elements": "O O Si O Si O O O O O Si Si O O O O O O O Si O O Si O O O O O Si O O O O Si O Si O Si O O Si O O O Si O O O Si O Si Si Si Si Si O O O O O O O O O Si Si Si Si O Si O Si Hf O O O Hf Hf O O O O O O Hf Hf O O O O O O O O O O O O O O O Hf Hf O O Hf Hf O O Hf Hf O O O Hf O O Hf Hf Hf O Hf O O O O O Hf O O Hf Hf O Hf O O O O Hf Hf O O Hf Hf O Y O O Y O Y Y O Rb Y O Rb O O Y O O", "tags": "000100110111100000111011001101010000010101100100101111111100111110000000112212212121222121111221222222112111122221221122112121122211211112121112111111111111111111", "positions_angstrom": [[3.497, 2.172, 6.587], [4.709, 10.22, 8.914], [0.591, 2.062, 8.949], [7.54, 2.665, 9.816], [2.102, 1.363, 6.597], [1.678, 7.81, 5.489], [0.833, 1.829, 10.524], [3.089, 4.003, 12.354], [9.574, 1.588, 8.605], [8.616, 0.471, 10.838], [6.665, 4.022, 10.104], [0.044, 5.388, 12.083], [5.301, 3.645, 10.902], [1.025, 2.388, 5.932], [9.637, 4.157, 6.68], [4.038, 8.484, 6.141], [7.383, 0.137, 8.556], [5.687, 0.768, 6.747], [5.371, 7.496, 10.78], [2.995, 5.62, 12.189], [10.161, 6.059, 10.631], [10.448, 8.305, 9.222], [4.65, 1.034, 9.892], [7.208, 5.244, 11.031], [1.365, 6.654, 7.87], [8.922, 6.267, 8.3], [8.036, 7.625, 10.374], [2.482, 8.044, 10.123], [2.509, 8.99, 6.247], [8.701, 9.975, 13.309], [2.26, 10.498, 5.722], [3.49, 1.728, 10.796], [4.19, 7.248, 8.518], [8.236, 1.189, 9.424], [9.948, 6.637, 5.954], [6.011, 10.142, 7.888], [7.526, 5.428, 6.26], [3.925, 7.193, 10.068], [5.747, 3.474, 6.662], [5.282, 10.315, 13.434], [4.978, 2.168, 7.201], [9.482, 5.642, 13.21], [0.446, 3.842, 11.944], [4.911, 2.234, 8.844], [9.001, 5.64, 6.809], [6.864, 7.107, 12.802], [5.216, 6.1, 6.622], [1.629, 1.094, 8.146], [0.784, 2.273, 12.11], [0.963, 3.523, 8.309], [8.468, 9.305, 14.764], [9.379, 7.064, 9.633], [5.852, 1.024, 12.604], [4.102, 2.95, 11.727], [6.868, 6.841, 11.236], [3.429, 5.774, 10.623], [1.475, 6.106, 12.463], [1.954, 1.709, 13.06], [6.573, 4.87, 8.715], [2.074, 9.091, 7.8], [7.318, 1.603, 12.894], [5.793, 0.723, 10.999], [9.938, 1.661, 12.78], [4.795, 2.219, 13.015], [8.652, 0.824, 12.421], [6.244, 4.941, 7.108], [4.938, 7.596, 7.15], [1.471, 7.997, 8.795], [6.199, 8.6, 7.422], [1.042, 6.544, 6.271], [1.518, 5.007, 5.987], [0.704, 3.779, 6.706], [6.449, 3.382, 16.622], [8.008, 2.214, 19.807], [6.407, 5.949, 22.426], [9.907, 3.426, 22.236], [8.379, 0.867, 18.358], [8.157, 4.833, 22.718], [8.152, 8.712, 24.172], [9.583, 8.103, 14.811], [6.407, 3.424, 22.234], [1.107, 9.712, 20.522], [2.906, 5.948, 22.428], [2.45, 1.265, 16.529], [4.656, 4.834, 22.718], [1.155, -0.414, 22.704], [8.16, 6.274, 24.238], [8.228, -0.403, 20.537], [9.906, 0.705, 22.418], [8.05, 7.594, 20.344], [8.134, 4.66, 20.572], [1.151, 6.892, 16.76], [4.767, 4.574, 20.63], [4.654, 8.713, 24.176], [4.656, 6.273, 24.241], [2.355, 7.063, 19.544], [6.404, 8.677, 22.223], [4.655, 3.46, 24.187], [9.907, 5.951, 22.416], [4.654, 1.018, 24.233], [9.907, 8.68, 22.221], [6.407, 7.423, 23.809], [1.226, 0.539, 17.993], [10.099, 7.33, 18.79], [2.906, 8.674, 22.222], [6.298, 8.618, 16.857], [9.726, 8.742, 20.166], [7.826, 2.074, 16.94], [8.099, 7.302, 16.854], [1.155, 4.834, 22.717], [9.907, 7.421, 23.803], [1.157, 3.46, 24.189], [1.156, 1.017, 24.235], [6.6, 4.486, 18.29], [2.906, 7.423, 23.809], [2.905, 0.7, 22.417], [6.735, -0.382, 18.379], [6.514, 8.923, 20.059], [9.906, 2.167, 23.816], [6.406, 2.166, 23.814], [6.992, 4.612, 15.284], [10.051, 8.29, 16.873], [8.155, 3.459, 24.191], [6.009, 7.636, 18.632], [2.904, 3.424, 22.233], [2.476, 4.488, 18.064], [5.167, 2.28, 19.02], [4.654, -0.416, 22.702], [1.151, 6.272, 24.238], [6.406, 0.701, 22.42], [1.138, 5.789, 18.538], [4.179, 1.064, 17.709], [8.156, 1.018, 24.237], [2.856, 8.818, 20.103], [9.849, 9.836, 18.418], [9.81, 4.724, 18.447], [2.894, 9.659, 18.287], [1.155, 8.712, 24.175], [9.753, 3.457, 19.958], [8.156, -0.413, 22.703], [3.046, 9.177, 14.395], [1.036, 4.492, 20.463], [6.372, 3.498, 20.059], [2.906, 2.166, 23.812], [4.793, 10.034, 16.512], [8.009, 6.318, 14.554], [4.797, 2.319, 16.192], [0.982, 9.612, 16.488], [5.0, 8.134, 13.823], [4.669, 9.658, 20.561], [2.886, 8.393, 16.403], [3.033, 3.474, 19.882], [7.0, 8.602, 14.832], [0.879, 8.917, 12.622], [7.997, 6.146, 18.735], [4.896, 7.476, 15.947], [2.698, 4.39, 15.382], [2.629, 1.497, 19.089], [10.315, 1.87, 18.709], [3.409, 0.794, 14.537], [3.919, 6.377, 13.206], [8.592, 9.994, 16.213]]}, "run_times": ["melt and quench of 2 cells with the learned potential PET-MAD, 64 runs (162 atoms): 2,376 to 4,956 s each on 4 vCPUs (AMD EPYC, Intel Xeon).", "r²SCAN relaxation, 126 runs (162 atoms): 130 to 880 s each on 16 vCPUs (AMD EPYC, Intel Xeon).", "HSE06 single point, 4 runs (162 atoms): 788 to 1,684 s each on 16 vCPUs (Intel Xeon)."]}